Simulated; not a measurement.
{"formula": "La2Ni5C3", "space_group": "P4/mbm", "property": "Seebeck coefficient against doping and temperature", "of": {"carriers": "holes"}, "method": {"name": "Boltzmann equation at a constant relaxation time, on r²SCAN's bands with spin–orbit coupling", "program": "The DFT code and BoltzTraP2 26.3.1", "known_error": "In our tests on six undoped semimetals at 300 K, it had the wrong sign in four, and missed the measured coefficients by 9 to 177 μV/K. In later tests with the DFT code on ScAs and WSi₂, whose bands overlap by over 1 eV, it had the right signs, and missed their small coefficients by up to 7 μV/K. Our only test on a doped crystal whose bands overlap by over 0.1 eV in r²SCAN was Cu₃SbSe₄, which is really a semiconductor, and there it missed measured coefficients by up to 340 μV/K. Our checks add no k-points between the lines that a note describes, so a value can occasionally be off by several times what they show, above all where many bands cross near an edge, as in a supercell."}, "notes": ["Each mass is that of one parabolic band with as many holes and the same conductivity or Seebeck coefficient. Those are of the holes alone, and count the undoped crystal's own among them.", "The values without an axis are for grains of all orientations side by side.", "While one sign of carrier conducts, the coefficient depends on how the relaxation time changes with energy, and not on its length. The second set of values has scattering in proportion to the density of states, which in doped crystals missed measurements by more, nearly always falling short, and sometimes had the wrong sign. Among undoped semimetals it had the measured sign in CoSi, NbP, NbAs, TaAs and ScAs, but on r²SCAN's bands not in Fe₂VAl.", "Doping only moves the Fermi level in the static crystal's bands, which is crude at 10²¹ per cm³. Phonon drag and polarons are left out, and whether the crystal can be so doped or so heated isn't calculated."], "caution": "Some of these results are doubtful; see the notes after them.", "structure": {"cell": {"a": 8.266, "c": 4.032}, "sites": [["La", "4g", 0.1627, 0.6627, 0], ["Ni", "2a", 0, 0, 0], ["Ni", "8j", 0.0749, 0.2127, 0.5], ["C", "2b", 0, 0, 0.5], ["C", "4h", 0.4419, 0.9419, 0.5]], "relaxed_in": "r²SCAN", "starting_structure": "a measured one from the Crystallography Open Database"}, "values": {"net_doping_per_cm3": [1e+18, 1e+19, 1e+20, 1e+21], "seebeck_coefficient_microvolt_per_K": {"300 K": [45, 46, 52, 68], "600 K": [39, 40, 46, 80], "900 K": [22, 22, 26, 58]}, "seebeck_coefficient_with_scattering_by_density_of_states_microvolt_per_K": {"300 K": [15, 15, 18, 41], "600 K": [8, 9, 12, 36], "900 K": [-14, -13, -11, 11]}, "seebeck_coefficient_by_axis_microvolt_per_K": {"a": {"300 K": [56, 56, 61, 73], "600 K": [57, 58, 63, 94], "900 K": [39, 39, 43, 74]}, "c": {"300 K": [23, 24, 31, 54], "600 K": [1, 1, 7, 46], "900 K": [-16, -16, -12, 18]}}, "conductivity_over_relaxation_time_1e18_per_ohm_m_s": {"300 K": [22, 23, 23, 37], "600 K": [33, 33, 34, 43], "900 K": [46, 46, 46, 51]}, "conductivity_over_relaxation_time_by_axis_1e18_per_ohm_m_s": {"a": {"300 K": [23, 23, 24, 40], "600 K": [34, 34, 35, 46], "900 K": [48, 48, 48, 56]}, "c": {"300 K": [22, 22, 23, 32], "600 K": [32, 32, 32, 36], "900 K": [42, 42, 42, 43]}}, "undoped_seebeck_coefficient_microvolt_per_K": {"300 K": 45, "600 K": 39, "900 K": 22}, "undoped_seebeck_coefficient_with_scattering_by_density_of_states_microvolt_per_K": {"300 K": 15, "600 K": 8, "900 K": -14}, "undoped_seebeck_coefficient_by_axis_microvolt_per_K": {"a": {"300 K": 55, "600 K": 57, "900 K": 39}, "c": {"300 K": 23, "600 K": 0, "900 K": -16}}, "undoped_conductivity_over_relaxation_time_1e18_per_ohm_m_s": {"300 K": 22, "600 K": 33, "900 K": 46}, "undoped_conductivity_over_relaxation_time_by_axis_1e18_per_ohm_m_s": {"a": {"300 K": 23, "600 K": 34, "900 K": 48}, "c": {"300 K": 22, "600 K": 32, "900 K": 42}}, "undoped_carriers_of_each_sign_per_cm3": {"300 K": 3.6e+20, "600 K": 6.6e+20, "900 K": 1e+21}, "fermi_level_below_the_valence_band_top_eV": {"300 K": [0.12, 0.12, 0.12, 0.18], "600 K": [0.11, 0.11, 0.12, 0.17], "900 K": [0.1, 0.1, 0.11, 0.15]}, "conductivity_mass_in_electron_masses": {"300 K": [0.69, 0.69, 0.71, 0.88], "600 K": [0.91, 0.92, 0.92, 1.0], "900 K": [1.1, 1.1, 1.1, 1.2]}, "seebeck_mass_in_electron_masses": {"300 K": [2.7, 2.7, 2.8, 3.2], "600 K": [3.0, 3.0, 3.0, 3.1], "900 K": [2.9, 2.9, 2.9, 2.9]}, "highest_power_factor_over_relaxation_time_1e10_W_per_m_K2_s": {"300 K": 17, "600 K": 28, "900 K": 17}, "doping_at_that_power_factor_per_cm3": {"300 K": 1e+21, "600 K": 1e+21, "900 K": 1e+21}, "seebeck_coefficient_at_that_power_factor_microvolt_per_K": {"300 K": 68, "600 K": 80, "900 K": 58}, "overlap_of_these_bands_eV": 0.19}, "ground_state": {"method": "r²SCAN", "program": "dft", "energy_above_hull_meV_per_atom": 0, "magnetic_order": "none"}, "notes_on_the_results": {"notes": ["The undoped crystal's own electrons and holes change the coefficient by 10 μV/K or more up to 10²¹ per cm³ at 300 K, up to 10²¹ at 600 K and up to 10²¹ at 900 K, and the second set's often at heavier doping and lower temperature too. Those values hang on the overlap, and on giving electrons and holes the same relaxation time. r²SCAN can close a real gap.", "The bands have an overlap of 0.19 eV, against an overlap of 0.27 eV without spin–orbit coupling. A narrow gap or an overlap can change much with the method, and these results with it. r²SCAN puts empty f bands too low and filled ones too high, so these results would be unreliable if the narrow f bands of La lay near a band edge, which this calculation doesn't tell.", "Within 0.3 eV of their top, the valence bands have maxima at a point near k = (0, 0, 0.28) (2 valleys), at Γ (one valley, shared by 2 bands, 0.07 eV lower), at a point near k = (0.38, 0.06, 0.5) (4 valleys, 0.09 eV lower), at Γ (one valley, 0.20 eV lower) and further off at other points. Here k is in the reciprocal axes of the conventional cell. Valleys with a barrier of under 15 meV between them count as one. Where two bands cross, the interpolation can make the crossing look like a valley.", "The sums count the calculated bands' states within 1.2 eV of the band edges, with BoltzTraP2's limit on the Fermi function's argument (fd._FD_XMAX) set to 60. For the second set, our script finds the mean squared velocity at each energy in bins of 0.005 meV, on up to eight randomly shifted k-meshes.", "BoltzTraP2 interpolated the bands from 1,316 k-points that symmetry leaves distinct, and misses further points near the edges by about 1 meV. The crystal's lattice planes lie up to 8.3 Å apart, so each k-point near a band edge was put on a line of 16 across the zone, at right angles to those planes. As a check, the sums were repeated with lines of half as many, and on a coarser mesh of the interpolated bands, each time with other random shifts. That changes the given tables of Seebeck coefficients and conductivities by 1% or less, with a coefficient's size taken as at least 86 μV/K and at most 500.", "If the real crystal has a gap, even HSE06 may leave it too narrow or closed, since the structure was relaxed without one, which can move the bonds that set it.", "The undoped values hang on the overlap, and the coefficient above all on the assumption that electrons and holes have the same relaxation time. At 900 K the two sets disagree even in its sign, so the bands alone don't settle it.", "The highest power factor is sought among the dopings of 10¹⁷ to 10²¹ per cm³ that give the coefficient the carriers' own sign, and leave the Fermi level within 0.5 eV of the overlap. At 300, 600 and 900 K it is still rising at one of those limits. At 300, 600 and 900 K its coefficient is under 100 μV/K in size, so the carriers' own conduction of heat would leave a poor thermoelectric."]}, "run_times": {"this_property": ["r²SCAN+SOC single point with band energies, 5 runs (20 atoms, 180 k-points): from 45 s (bands at 27 k-points) to 2.0 min (bands at 125 k-points) on 16 vCPUs (AMD EPYC), summing to 8.3 min.", "r²SCAN+SOC single point with band energies, 6 runs (20 atoms, 180 k-points): from 1.8 min to 4.6 min (both of those: bands at 134 k-points) on 16 vCPUs (Intel Xeon), summing to 20 min.", "BoltzTraP2, band interpolation and Boltzmann transport, 3 runs (20 atoms, 18 bands): from 51 s (1,181 irreducible k-points) to 77 s (1,316 irreducible k-points) on 4 vCPUs (AMD EPYC), summing to 3.1 min.", "BoltzTraP2, band interpolation and search for valleys (20 atoms, 18 bands, 517 irreducible k-points): 12 s on 4 vCPUs (AMD EPYC).", "Together these used 7.7 vCPU-hours."]}}